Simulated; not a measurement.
{"formula": "Ti6RuGa3", "space_group": "P2_1/m", "property": "orbital make-up of the electronic states", "method": {"name": "r²SCAN, with Löwdin's projections of the states", "program": "our DFT code", "known_error": "In our tests on 61 crystals, our DFT code and VASP agreed within 0.05 eV on a centre and 1 point on a share nine times in ten, but another choice of orbitals often changes a share by 10 to 60% of itself, and typically moves a centre by 0.1 eV, or by 0.3 for an early metal's d and 0.7 for a metal's p."}, "notes": ["Our DFT code projects the states on free atoms' orbitals, made orthogonal by Löwdin's method, and our own script averages over energy, so counts and shares are approximate.", "A shell's centre is the mean energy of the middle 80% of its filled states, over all its element's atoms, and its marks are the means around their 10% and 90% points. Its count includes its share of the bonds, so a formally empty shell has one too.", "Energies are from the Fermi level, and states are counted down to −12 eV, or −17 for Ti 3d, Ga 4s and Ga 4p. A shell may have gaps between its marks, so its centre is a mean and needn't be a level. Weight in a distant band can pull a mark far out, and the centre too.", "Densities of states are of both spins, and are converged to about 5%, except beside narrow peaks and in dips. Those at the Fermi level are averaged over about 0.1 eV, so beside a steep edge they take in its tail.", "The rest of the states lies in shells that aren't named, such as most elements' outer s, or in no orbital, as between the atoms. Most metals' empty p shells aren't projected on, so their neighbours' counts and shares take in part of that weight.", "The remaining notes are on the crystal's structure and ground state.", "r²SCAN can give a metal moments that are too large, or that the real one lacks, and can choose the wrong order."], "structure": {"cell": {"a": 7.578, "b": 4.529, "c": 9.632, "beta": 109.33}, "sites": [["Ti", "2e", 0.0379, 0.25, 0.4152], ["Ti", "2e", 0.2585, 0.25, 0.0099], ["Ti", "2e", 0.3466, 0.25, 0.31], ["Ti", "2e", 0.4312, 0.25, 0.6164], ["Ti", "2e", 0.6451, 0.25, 0.1995], ["Ti", "2e", 0.8446, 0.25, 0.8147], ["Ru", "2e", 0.5487, 0.25, 0.903], ["Ga", "2e", 0.1434, 0.25, 0.7162], ["Ga", "2e", 0.7259, 0.25, 0.5192], ["Ga", "2e", 0.9571, 0.25, 0.1149]], "relaxed_in": "r²SCAN", "starting_structure": "a calculated one from the Alexandria database"}, "values": {"filled_shells": {"Ti 3d": {"electrons_per_atom": 2.9, "centre_eV": -1.59, "lower_mark_eV": -4.2, "upper_mark_eV": -0.3}, "Ru 4d": {"electrons_per_atom": 7.3, "centre_eV": -3.0, "lower_mark_eV": -4.0, "upper_mark_eV": -1.9}, "Ga 4s": {"electrons_per_atom": 1.2, "centre_eV": -6.97, "lower_mark_eV": -8.9, "upper_mark_eV": -3.7}, "Ga 4p": {"electrons_per_atom": 2.5, "centre_eV": -2.8, "lower_mark_eV": -6.0, "upper_mark_eV": -0.9}}, "states_at_the_fermi_level_per_eV_per_atom": 0.58, "mean_states_per_eV_per_atom_in_ranges_from_the_fermi_level": {"−1.5 to 0 eV": 0.81, "−0.3 to 0 eV": 0.72, "0 to 0.3 eV": 0.58, "0 to 1.5 eV": 1.08}, "shares_at_the_fermi_level_percent": {"Ti 3d": 85, "Ga 4p": 7, "Ru 4d": 3, "the rest": 5}, "states_at_the_fermi_level_per_eV_per_atom_of_its_element": {"Ti 3d": 0.81, "Ru 4d": 0.17, "Ga 4s": 0.008, "Ga 4p": 0.14}}, "ground_state": {"method": "r²SCAN", "program": "our DFT code", "energy_above_hull_meV_per_atom": 91, "magnetic_order": "antiferromagnetic"}, "notes_on_the_results": {"notes": ["Within 1.5 eV of the Fermi level the density of states, per eV and atom and averaged over about 0.1 eV, is highest (1.59) at +1.35 eV. Within 1.5 eV of the Fermi level it is lowest (0.56) at +0.05 eV."]}, "run_times": {"this_property": ["Our DFT code, r²SCAN single point with density of states (40 atoms, 96 k-points, 525-point k-mesh for the density of states, spin-polarised): 15 min on 16 vCPUs (Intel Xeon)."]}}